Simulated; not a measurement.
{"what": "Modifying a surface, as before an etch: added F, on bare W(110)", "coverage": "9 F atoms in the cell, which is 10.6 per nm², or 3/4 for each (1×1) cell of the unreconstructed face", "series": "The coverage changes, through 1, 3, 4, 6, 9, 12, 18 and 24 in the cell.", "method": "Plane-wave PAW DFT in our DFT code, with a smooth cutoff centred on 570 eV, a shifted 4×4 mesh, a dipole correction, and Gaussian smearing of 0.2 eV, extrapolated to zero. Slabs and gases were relaxed in r²SCAN+rVV10. RPBE and rev-vdW-DF2 are single points on the r²SCAN+rVV10 structures and lattice, and of those only rev-vdW-DF2 has dispersion. The cell keeps the untreated lattice, so a modified layer can be strained. Energies have no zero-point, thermal or spin–orbit terms, and none is a barrier. Each slab's energy had a search for lower electronic states, spin-polarised ones included. Each gas is the lowest of a few shapes, in each functional's own lowest spin, which needn't be the measured ground state.", "starting_surface": "W₆₀, over 84.8 Å². The slab was cut from the bulk crystal, with 5 atomic layers. The lowest 2 are held at the bulk's places.", "search": "Basin hopping with short anneals, on the learned potentials PET-MAD-XS and PET-MAD-S (1.6), which have no spin, tried 10,951 structures, with the added atoms on the surface, in its bonds and beneath it. The lowest structures with other added elements were also tried here, first on a learned potential. The surface's own atoms could move, but none was added or lost. A structure didn't count if a molecule had come off, if two like added atoms had bonded, if one lay among the held atoms, or if it stood over 6 Å above the starting top. DFT calculated 16 of them and relaxed 3, with PET-MAD-S choosing the optimiser's steps. DFT ranked them without spin, apart from the few that had a search for lower states. The lowest in this cell needn't be the real surface's form, nor one that it can reach.", "known_errors": "This kind's check against measurements passed for structures, and missed for energies and levels. In r²SCAN+rVV10, 25 bond lengths of adatoms on metals, Si and Ge were off by a mean 1.3% (0.03 Å), and the commonest site was right in all 30 layers, though for I on Ni(100) the lowest structure was a rebuilt one, and not the measured overlayer. It overbound H, O, Cl and I on metals by a mean 12% of the bond to the free atom (0.41 eV in 14 cases, against a mark of 8%), and by 28% in the four with a halogen. On those 14, rev-vdW-DF2 erred by 12% and RPBE by 5%. They take the lowest calculated coverage, which can be below the measured one. In r²SCAN+rVV10, eight changes of a work function, ionisation energy or electron affinity were off by a mean 38% (0.51 eV, against a mark of 25%), and 11 of 12 measured signs were right. The largest error was 87% (2.6 eV), for O on diamond, where the search found a rebuilt layer that the real surface needn't have. Against nine measured enthalpies of reactions among main-group gases, the bare electronic energies were off by a mean 2% (0.16 eV) in r²SCAN+rVV10, 8% in RPBE, 5% in rev-vdW-DF2 and 2% in HSE06. Against four of tungsten's fluorides, which also lack spin–orbit coupling, r²SCAN+rVV10 overbound by a mean 7% (0.9 eV). Removal energies haven't been checked against measurements, and aren't etch rates. They can jump by several eV between coverages, with how well the hole heals. Of about 1,600 whose remaining atoms another calculation also reached, a fifth were over 10% lower with the rest in its lowest known form. RPBE's removal energies can be far below the others'. In one test each on Si, TiN and HfO₂, relaxing the slabs in RPBE at its own volume raised them by 1, 5 and 19% (up to 0.65 eV), which closed under a fifth of that difference. A second search, twice as hard and from another seed, ended over 0.05 eV a cell above or below the first in 3 of 78 plain overlayers, and in 33 of 76 rebuilt layers. Those 33 differed by a median 3% of the mean reaction energy (0.04 eV), and four by over 10%. On the same structures and one k-point, VASP differed from our DFT code by a mean 0.7% in both 173 reaction energies (0.01 eV) and 100 removal energies (0.03 eV).", "lowest_structure_in_r²SCAN+rVV10": "The added atoms lie on the surface, and break none of its back bonds.", "reaction_energies_eV (negative is downhill)": [{"reaction": "1/2 F₂(g) → F(surface)", "mean_from_the_starting_surface": {"r²SCAN+rVV10": -4.2, "RPBE": -3.53, "rev-vdW-DF2": -3.93}, "methods_on_its_sign": "they agree", "mean_from_6_to_9_in_the_cell": {"r²SCAN+rVV10": -4.17, "RPBE": -3.49, "rev-vdW-DF2": -3.86}}, {"reaction": "F(g) → F(surface)", "mean_from_the_starting_surface": {"r²SCAN+rVV10": -5.06, "RPBE": -4.51, "rev-vdW-DF2": -5.1}, "methods_on_its_sign": "they agree"}, {"reaction": "HF(g) → F(surface) + 1/2 H₂(g)", "mean_from_the_starting_surface": {"r²SCAN+rVV10": -1.39, "RPBE": -0.83, "rev-vdW-DF2": -1.22}, "methods_on_its_sign": "they agree"}], "taking_off_an_atom": {"about": "The energy to take one atom of the surface into the gas, alone or with ligands from within 5 Å. PET-MAD-S ranked up to 12 unlike atoms that have enough within that reach, mostly with only their own and the nearest others, and DFT relaxed what the easiest of those left behind. That had no further search, so each value is an upper bound on its reaction's energy in this cell. A lone atom was taken from a modified site. Bonds and moves are net changes, since a like atom can drop into the hole. Only these products were tried.", "from_this_surface": [{"leaves_as": "W(g)", "its_unpaired_electrons_in_r²SCAN+rVV10": 6, "energy_eV": {"r²SCAN+rVV10": 8.37, "RPBE": 7.61, "rev-vdW-DF2": 8.78}, "methods_on_the_sign": "they agree", "bonds_cut": {"W–W": 6, "W–F": 2}, "net_bonds_gained_by_the_rest": {"W–F": 3}, "atoms_tried": 2, "largest_move_of_the_rest_Å": 1.21}, {"leaves_as": "WF₄(g)", "its_unpaired_electrons_in_r²SCAN+rVV10": 0, "energy_eV": {"r²SCAN+rVV10": 7.51, "RPBE": 4.8, "rev-vdW-DF2": 6.55}, "methods_on_the_sign": "they agree", "bonds_cut": {"W–W": 6, "W–F": 9}, "net_bonds_gained_by_the_rest": {"W–F": 1}, "its_ligands": "It had 1 of its 4 ligands, but by the net change it left 1 of those behind, and took 4 from other atoms.", "atoms_tried": 3, "largest_move_of_the_rest_Å": 0.9}, {"leaves_as": "WF₆(g)", "its_unpaired_electrons_in_r²SCAN+rVV10": 0, "energy_eV": {"r²SCAN+rVV10": 6.81, "RPBE": 3.64, "rev-vdW-DF2": 5.73}, "methods_on_the_sign": "they agree", "bonds_cut": {"W–W": 6, "W–F": 13}, "net_bonds_gained_by_the_rest": {"W–F": 1}, "its_ligands": "It had 1 of its 6 ligands, but by the net change it left 1 of those behind, and took 6 from other atoms.", "atoms_tried": 3, "largest_move_of_the_rest_Å": 1.04, "with_the_rest_in_its_lowest_known_form": {"about": "Another calculation reached a lower structure of the remaining atoms, by taking W off the surface with added F (3 in the cell). Getting there from this one may take several hops, which weren't calculated.", "energy_eV": {"r²SCAN+rVV10": 6.35, "RPBE": 3.14, "rev-vdW-DF2": 5.35}}}], "from_the_starting_surface": [{"leaves_as": "W(g)", "its_unpaired_electrons_in_r²SCAN+rVV10": 6, "energy_eV": {"r²SCAN+rVV10": 10.45, "RPBE": 9.5, "rev-vdW-DF2": 10.59}, "methods_on_the_sign": "they agree", "bonds_cut": {"W–W": 6}, "atoms_tried": 1, "largest_move_of_the_rest_Å": 0.06}]}, "the_modified_layer": {"about": "All in r²SCAN+rVV10, as means over each group. For the surface's own atoms, two numbers are the values before and after the modification. Bonds are judged by distance. A back bond joins two of the starting surface's atoms, other than H and terminal groups, and counts as broken once it's 25% longer or another atom has gone into it. ICOHP (more negative for a stronger covalent bond, and not a bond energy) and the bond order ICOBI come from our DFT code's own, still provisional projection, and compare only between bonds of the same elements. Bader's charges are left out where their basins are in doubt. Löwdin's depend on the projection, and show only trends.", "added_atoms": [{"atoms": "9 F, bonded to 2 W", "height_over_those_Å": 1.57, "Bader_charge_e": -0.7, "Löwdin_charge_e": -0.45, "F–W": {"length_Å": 2.102, "ICOHP_eV": -3.02, "ICOBI": 0.31}}], "lowest_and_highest_added_atom_over_the_starting_top_Å": [1.49, 1.75], "mean_distance_to_the_nearest_like_added_atom_Å": {"F": 2.74}, "the_surface's_atoms": [{"atoms": "6 W, bonded to 1 F of the added atoms", "rise_Å": -0.08, "Bader_charge_e": [-0.07, 0.29], "change_of_Löwdin_charge_e": 0.23, "back_bonds_an_atom": {"before": 6.0, "kept": 6.0}, "kept_back_bonds": {"to": "W", "length_Å": [2.717, 2.702], "ICOHP_eV": [-2.6, -2.58], "ICOBI": [0.621, 0.599]}}, {"atoms": "6 W, bonded to 2 F of the added atoms", "rise_Å": 0.16, "Bader_charge_e": [-0.07, 0.58], "change_of_Löwdin_charge_e": 0.42, "back_bonds_an_atom": {"before": 6.0, "kept": 6.0}, "kept_back_bonds": {"to": "W", "length_Å": [2.717, 2.766], "ICOHP_eV": [-2.6, -2.23], "ICOBI": [0.621, 0.526]}}], "broken_back_bonds_in_the_cell": 0}, "levels_eV": {"work_function_before_and_after": {"r²SCAN+rVV10": [4.93, 5.62], "RPBE": [4.64, 5.3], "rev-vdW-DF2": [5.0, 5.7]}, "its_change": {"r²SCAN+rVV10": 0.69, "RPBE": 0.65, "rev-vdW-DF2": 0.7}}, "other_structures": {"others_that_r²SCAN+rVV10_relaxed_to_within_0.01_to_0.2_eV_a_cell": 2}, "structure": {"about": "Relaxed in r²SCAN+rVV10, in Cartesian Å, and without its 36 deepest atoms.", "cell": [[10.485, 0.0, 0.0], [-3.813, 8.088, 0.0], [0.0, 0.0, 28.0]], "added": ["F -0.71 3.37 12.62", "F 5.01 6.06 12.62", "F 4.05 0.67 12.62", "F 4.53 3.37 12.60", "F 9.29 0.67 12.60", "F -0.24 6.06 12.60", "F 2.63 7.41 12.36", "F 7.40 4.72 12.36", "F 1.68 2.02 12.36"], "others": ["W 5.36 7.38 11.03", "W -0.36 4.69 11.03", "W 4.40 1.99 11.03", "W 9.42 2.05 11.03", "W -0.11 7.44 11.03", "W 4.65 4.75 11.03", "W 7.20 3.30 10.79", "W 1.48 0.61 10.79", "W 2.43 6.00 10.79", "W 7.58 6.13 10.79", "W 1.86 3.44 10.79", "W 6.63 0.74 10.79", "W 3.84 6.73 8.73", "W -1.88 4.03 8.73", "W 2.88 1.34 8.73", "W 0.45 2.71 8.73", "W 5.22 0.01 8.73", "W 6.17 5.40 8.73", "W 8.11 1.32 8.70", "W -1.42 6.71 8.70", "W 0.94 5.42 8.70", "W 3.35 4.02 8.70", "W 5.71 2.72 8.70", "W -0.01 0.03 8.70"]}, "run_times": ["r²SCAN+rVV10 relaxation of the starting surface in our DFT code, with other functionals' single points (60 atoms): 1,754 s on 16 vCPUs (AMD EPYC).", "r²SCAN+rVV10 relaxations of a gas in our DFT code, with other functionals' single points, 7 runs (1 to 7 atoms): 29 to 1,851 s each on 8 vCPUs (AMD EPYC).", "relaxations with the treatment undone, on the learned potential PET-MAD-S (1.6): 15 s on 32 vCPUs (Intel Xeon).", "r²SCAN+rVV10 relaxations of the surfaces that products leave behind, in our DFT code, with other functionals' single points, 2 runs (59 to 68 atoms): 633 to 6,395 s each on 32 vCPUs (AMD EPYC, Intel Xeon).", "basin hopping on the learned potentials PET-MAD-XS and PET-MAD-S (1.6), 2 runs (69 atoms): 843 to 1,146 s each on 16 vCPUs (AMD EPYC, Intel Xeon).", "r²SCAN+rVV10 relaxations of a coverage's candidates in our DFT code, with other functionals' single points (69 atoms): 2,682 s on 32 vCPUs (Intel Xeon).", "relaxations with a learned potential, and not DFT (69 atoms): 2 s on one shared H100."]}